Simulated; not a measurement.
{"material": "amorphous Ge₄₉In₂₀Se₃₁", "family": "selector and phase-change alloys", "design": {"base": "Ge", "second": "Se", "second_percent": 31, "third": "In", "third_percent": 20, "fourth": null, "fourth_percent": 0}, "nominal_atomic_percent": {"Ge": 49.0, "In": 20.0, "Se": 31.0}, "method": "One cell of this glass, which learned potentials quenched from the melt and DFT then relaxed. One cell's values scatter about the glass's. The melts were cooled under a load, which was chosen to bring six trial glasses near their measured densities. So fast a quench leaves more disorder than a real glass has, and the composition may really crystallise or unmix. VASP then calculated the cells in r²SCAN+rVV10 at one k-point, without spin. A learned potential proposes how the ions follow a strain or a field, and directions in which it slides are pinned. That can leave one cell's modulus a fifth too high. The moduli are Voigt's averages, an upper bound. Neighbours are counted within 0.4 Å of the sum of their covalent radii but not across four-membered rings, and their means are over the atoms. The mean bond length averages each kind of bond's median. The formation energy is from the elements' crystals and molecules, with no correction. The electrons' responses are plain r²SCAN's. The spectrum is of independent electrons on a finer mesh, with the empty bands raised by HSE06's shift. Tauc's line is fitted where α is 100,000 to 400,000 per cm. The index is at 1550 nm, from that spectrum alone. The index leaves out the defects' absorption, below the Tauc gap or under 0.25 eV in r²SCAN. A nearly gapless cell's index can be a fifth from the others'.", "check_against_measurements": {"summary": "Against measurements on chalcogenide films and glasses, this method's mean error, and its root-mean-square error in a change, were: density 3% low and 4% (32 cases, and 1 with no value); Young's modulus 14% low and 20% (32 cases); index 7% high and 11% (18 cases); dielectric constant κ 4% high and 24% (8 cases, and 2 with no value); Tauc gap 22% low and 29% (27 cases). Over amorphous materials of all sorts, they were 1% high and 2% for 50 bond lengths, and 1% high and 13% for 53 coordination numbers. Between like materials the Tauc gap did no better than predicting no change. There were too few cases to judge dielectric constant κ. No formation energy or thermal conductivity was compared.", "properties": {"density": {"bar": "met", "least_change_taken_as_resolved": "10%"}, "Young's modulus": {"bar": "missed, with an error in a change of 20%, against a bar of 13% and 44% for predicting no change", "least_change_taken_as_resolved": "22%"}, "refractive index": {"bar": "missed, with an error in a change of 11%, against a bar of 3.5% and 22% for predicting no change", "least_change_taken_as_resolved": "13%"}, "mean bond length": {"bar": "missed, with an error in a change of 2.7% among films, against a bar of 2% and 22% for predicting no change", "least_change_taken_as_resolved": "4%"}, "mean coordination number": {"bar": "missed, with an error in a change of 13% (15% among films), against a bar of 10% and 69% for predicting no change", "least_change_taken_as_resolved": "17%"}}, "failed": {"Tauc gap, between like materials": "an error in a change of 29%, against a bar of 9% and 24% for predicting no change"}}, "atoms_in_the_cell": {"Ge": 49, "In": 20, "Se": 31}, "density_g_per_cm3": 5.297, "youngs_modulus_gpa": 48.034, "mean_coordination": 3.52, "mean_bond_length_angstrom": 2.583, "formation_energy_ev_per_atom": -0.139, "bulk_modulus_gpa": 34.536, "shear_modulus_gpa": 18.938, "failures": [], "structure_from_the_learned_potential": {"cubic_cell_side_angstrom": 13.769, "positions_angstrom": {"Ge": [[0.135, 5.144, 1.562], [10.538, 3.502, 3.149], [9.609, 5.316, 8.686], [11.8, 4.711, 9.675], [1.67, 7.626, 5.894], [1.713, 5.156, 8.301], [6.525, 6.042, 5.29], [11.464, 4.867, 1.233], [6.245, 9.136, 7.409], [0.671, 2.235, 3.788], [3.096, 4.052, 6.557], [0.421, 12.867, 4.127], [5.401, 6.856, 0.778], [2.627, 11.488, 7.108], [12.147, 13.302, 2.572], [0.567, 13.15, 13.494], [1.726, 2.075, 5.945], [0.435, 11.799, 8.222], [12.878, 12.397, 6.206], [6.93, 1.971, 4.081], [11.0, 10.845, 6.389], [0.813, 0.374, 9.072], [7.017, 3.725, 5.939], [11.882, 0.873, 6.419], [8.833, 6.924, 5.23], [10.247, 4.884, 5.115], [9.217, 3.583, 6.986], [9.333, 11.662, 8.096], [5.168, 3.091, 7.426], [5.645, 9.071, 13.587], [8.516, 8.938, 3.806], [9.653, 7.553, 7.521], [6.682, 9.916, 5.16], [4.737, 10.918, 8.289], [12.013, 1.593, 4.007], [11.799, 8.687, 7.193], [13.053, 7.769, 5.333], [2.666, 5.678, 4.744], [8.021, 9.237, 11.031], [13.228, 4.549, 7.705], [2.649, 9.796, 5.319], [8.357, 9.354, 8.61], [4.424, 0.724, 7.635], [12.615, 5.392, 5.469], [2.861, 13.635, 5.919], [5.578, 8.662, 11.129], [0.602, 4.648, 3.901], [13.654, 2.107, 7.523], [8.812, 11.52, 11.715]], "In": [[10.556, 0.405, 10.615], [3.725, 2.538, 11.621], [13.033, 7.639, 12.918], [3.801, 11.649, 2.382], [6.407, 3.815, 0.287], [5.706, 12.547, 12.779], [4.797, 5.947, 3.205], [13.246, 3.379, 11.597], [9.701, 1.223, 13.379], [9.518, 0.938, 7.765], [13.104, 9.527, 9.39], [12.667, 10.934, 0.723], [7.653, 2.536, 10.023], [2.422, 2.168, 1.807], [12.731, 8.839, 2.82], [2.901, 7.326, 11.51], [9.532, 13.032, 1.763], [7.627, 9.859, 1.411], [9.226, 7.094, 12.164], [6.718, 12.489, 5.075]], "Se": [[9.876, 10.721, 0.065], [0.004, 9.898, 11.943], [12.947, 1.017, 0.844], [11.912, 6.925, 10.682], [8.513, 2.631, 2.245], [8.658, 0.375, 5.178], [13.534, 0.696, 11.26], [4.425, 13.621, 4.097], [2.94, 13.734, 0.503], [4.544, 5.368, 12.89], [6.931, 12.375, 2.081], [5.306, 3.881, 9.625], [5.355, 6.944, 7.227], [10.862, 3.753, 12.988], [3.64, 10.311, 0.174], [1.009, 7.295, 1.041], [10.868, 7.219, 0.732], [1.798, 4.545, 10.589], [4.344, 10.755, 10.606], [8.127, 5.304, 10.53], [1.282, 3.795, 13.723], [1.375, 10.646, 3.415], [10.839, 11.448, 10.064], [4.831, 3.297, 2.387], [4.654, 9.396, 3.928], [10.266, 10.586, 4.073], [7.721, 6.069, 0.752], [6.195, 12.879, 7.97], [7.05, 1.759, 12.62], [1.883, 7.592, 8.324], [3.174, 0.412, 9.701]]}}, "structure_relaxed_by_dft": {"cubic_cell_side_angstrom": 13.756, "positions_angstrom": {"Ge": [[0.242, 5.127, 1.477], [10.52, 3.541, 3.13], [9.495, 5.38, 8.639], [11.674, 4.822, 9.612], [1.598, 7.669, 5.892], [1.617, 5.18, 8.299], [6.519, 6.061, 5.271], [11.553, 4.831, 1.22], [6.197, 9.137, 7.473], [0.61, 2.295, 3.771], [3.055, 4.067, 6.587], [0.444, 12.823, 4.156], [5.4, 6.829, 0.796], [2.585, 11.522, 7.036], [12.118, 13.249, 2.701], [0.858, 12.826, 13.244], [1.684, 2.107, 5.914], [0.414, 11.806, 8.21], [12.828, 12.357, 6.182], [6.884, 1.956, 4.079], [10.922, 10.869, 6.524], [0.813, 0.409, 9.001], [7.062, 3.735, 5.86], [11.808, 0.855, 6.404], [8.817, 6.958, 5.227], [10.205, 4.942, 5.072], [9.257, 3.601, 6.971], [9.274, 11.775, 8.204], [5.18, 3.073, 7.332], [5.709, 9.002, 13.515], [8.443, 8.929, 3.809], [9.581, 7.616, 7.555], [6.645, 9.887, 5.212], [4.659, 10.928, 8.265], [11.957, 1.622, 3.976], [11.758, 8.691, 7.262], [12.958, 7.849, 5.358], [2.624, 5.705, 4.787], [8.012, 9.254, 11.06], [13.122, 4.562, 7.631], [2.63, 9.794, 5.281], [8.331, 9.424, 8.631], [4.407, 0.729, 7.617], [12.573, 5.448, 5.379], [2.823, 13.663, 5.895], [5.567, 8.552, 11.007], [0.588, 4.701, 3.853], [13.588, 2.107, 7.489], [8.899, 11.506, 11.782]], "In": [[10.736, 0.307, 10.783], [3.692, 2.67, 11.745], [12.985, 7.675, 12.916], [3.799, 11.663, 2.359], [6.495, 3.798, 0.349], [5.529, 12.362, 12.5], [4.755, 5.995, 3.24], [13.172, 3.414, 11.412], [9.682, 1.234, 13.483], [9.461, 0.984, 7.852], [13.229, 9.444, 9.348], [13.198, 10.808, 0.853], [7.665, 2.501, 9.963], [2.405, 2.059, 1.864], [12.267, 9.071, 3.001], [2.815, 7.367, 11.693], [9.676, 12.833, 1.636], [7.68, 9.845, 1.359], [9.165, 7.055, 12.203], [6.767, 12.444, 4.865]], "Se": [[10.023, 10.57, 0.092], [0.099, 9.884, 11.901], [12.886, 0.495, 0.635], [11.775, 7.01, 10.69], [8.508, 2.598, 2.234], [8.594, 0.43, 5.276], [13.578, 0.761, 11.186], [4.416, 13.625, 4.081], [3.059, 13.67, 0.565], [4.774, 5.364, 12.748], [7.019, 12.391, 2.037], [5.322, 3.761, 9.588], [5.41, 6.893, 7.308], [10.883, 3.735, 12.971], [3.736, 10.301, 0.136], [1.164, 7.219, 0.833], [10.913, 7.171, 0.803], [1.743, 4.67, 10.614], [4.084, 10.595, 10.532], [8.075, 5.259, 10.549], [1.209, 3.558, 13.715], [1.389, 10.624, 3.341], [10.916, 11.419, 10.108], [4.76, 3.325, 2.378], [4.631, 9.35, 3.926], [10.135, 10.662, 4.19], [7.757, 6.12, 0.848], [6.135, 12.878, 8.058], [7.14, 1.771, 12.544], [1.881, 7.626, 8.304], [3.121, 0.615, 9.686]]}}, "run_times": ["melt and quench on a learned NEP in LAMMPS, and an anneal on PET-MAD-S 1.6, 6 runs (100 atoms): 989 to 1,045 s each on 4 vCPUs (AMD EPYC).", "r²SCAN+rVV10 relaxation in VASP, 6 runs (100 atoms): 353 to 732 s each on 16 vCPUs (AMD EPYC, Intel Xeon).", "r²SCAN response to a field in VASP, 2 runs (100 atoms): 1,623 to 2,855 s each on 16 vCPUs (AMD EPYC, Intel Xeon).", "r²SCAN+rVV10 force constants in VASP, 2 runs (100 atoms): 365 to 2,658 s each on 16 vCPUs (AMD EPYC, Intel Xeon).", "r²SCAN+rVV10 elastic constants in VASP, 6 runs (100 atoms): 846 to 1,307 s each on 16 vCPUs (AMD EPYC, Intel Xeon).", "HSE06 levels in VASP, 4 runs (100 atoms): 95 to 333 s each on 16 vCPUs (AMD EPYC, Intel Xeon).", "r²SCAN optical spectrum in VASP, 4 runs (100 atoms): 308 to 513 s each on 16 vCPUs (AMD EPYC).", "r²SCAN response to a field in VASP, with no result, 2 runs: 58 to 8,147 s each on 16 vCPUs (AMD EPYC, Intel Xeon)."]}